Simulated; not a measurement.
{"formula": "ThU8O18", "space_group": "P-1", "property": "orbital make-up of the electronic states", "method": {"name": "r²SCAN+U (U = 1 eV on uranium), with Löwdin's projections of the states", "program": "dft", "known_error": "We haven't tested it with a U on an f shell, and without a U another choice of orbitals often changes a share by 10 to 60% of itself, and typically moves a centre by 0.1 eV, or by 0.3 for an early metal's d and 0.7 for a metal's p."}, "notes": ["The DFT code projects the states on free atoms' orbitals, made orthogonal by Löwdin's method, and our own script averages over energy, so counts and shares are approximate.", "A shell's centre is the mean energy of the middle 80% of its filled states, over all its element's atoms, and its marks are the means around their 10% and 90% points. Its count includes its share of the bonds, so a formally empty shell has one too.", "What a shell has below the lowest energy that is counted, as in the 2s bands of N, O and F, is left out, so its count can be short.", "Energies are from the valence-band top, and states are counted down to −12 eV. A shell may have gaps between its marks, so its centre is a mean and needn't be a level. Weight in a distant band can pull a mark far out, and the centre too.", "The U lowers the filled states of the shell that it acts on and raises the empty ones, so these figures depend on its size.", "In reality the 5f states of U are much changed by spin–orbit coupling and by correlation, which are left out, so their figures are only a rough guide.", "The shares of the highest filled and the lowest empty state are means over any states that are degenerate with them. Those within 0.3 eV can differ, since a flatter band nearby can outweigh that state.", "In reality the 5f states of Th and U are much changed by spin–orbit coupling and by correlation, which are left out, so their figures are only a rough guide.", "The rest of the states lies in shells that aren't named, such as most elements' outer s, or in no orbital, as between the atoms. Most metals' empty p shells aren't projected on, so their neighbours' counts and shares take in part of that weight.", "The d shells of Th and U are wide enough to take in part of the neighbours' states, so their weight in the filled states can be too high.", "The f shell of Th is empty in the free atom, so its count is mixed in from other states, and its weight in the filled states depends much on the projection.", "These states are calculated without spin–orbit coupling, which would split Th 5f and Th 6d.", "The remaining notes are on the crystal's structure and ground state.", "The ground state's moments on uranium are the spins alone, without the orbital moments that spin–orbit coupling brings. The real moments on uranium, and their order, may be quite different, or they may vanish.", "In our tests on UO₂, CeO₂ and CeF₃, the gap in r²SCAN+U was about 1 to 3 eV too narrow (against the measured gaps in Chen and Kaltsoyannis, J. Phys. Chem. C 126, 11426, 2022; Lukens et al., Chemical Science, 2023; and Itoh et al., Journal of Luminescence, 2009).", "With spin–orbit coupling a gap in r²SCAN+U is usually too narrow, so it needn't be nearer the real one than the gap without.", "r²SCAN+U can choose the wrong magnetic order, or give one to a crystal that really has none."], "caution": "The crystal's structure or ground state is in some doubt; see the notes after the results.", "structure": {"cell": {"a": 6.681, "b": 6.733, "c": 8.716, "alpha": 82.91, "beta": 75.84, "gamma": 80.73}, "sites": [["Th", "1a", 0, 0, 0], ["U", "2i", 0.1136, 0.2225, 0.5546], ["U", "2i", 0.2228, 0.4438, 0.1127], ["U", "2i", 0.3349, 0.6657, 0.666], ["U", "2i", 0.4443, 0.8879, 0.2256], ["O", "2i", 0.0406, 0.5495, 0.6356], ["O", "2i", 0.0769, 0.6659, 0.9169], ["O", "2i", 0.1403, 0.7761, 0.2004], ["O", "2i", 0.1932, 0.895, 0.4821], ["O", "2i", 0.2582, 0.0027, 0.7578], ["O", "2i", 0.3126, 0.1176, 0.0378], ["O", "2i", 0.3556, 0.2286, 0.3181], ["O", "2i", 0.4282, 0.3292, 0.5887], ["O", "2i", 0.4723, 0.4539, 0.8605]], "relaxed_in": "r²SCAN+U (U = 1 eV on uranium)", "starting_structure": "a calculated one from the Materials Project"}, "values": {"filled_shells": {"Th 6d": {"electrons_per_atom": 1.3, "centre_eV": -5.1, "lower_mark_eV": -6.1, "upper_mark_eV": -3.6}, "Th 5f": {"electrons_per_atom": 0.6, "centre_eV": -3.77, "lower_mark_eV": -5.2, "upper_mark_eV": -2.7}, "U 6d": {"electrons_per_atom": 1.4, "centre_eV": -5.1, "lower_mark_eV": -6.1, "upper_mark_eV": -3.6}, "U 5f": {"electrons_per_atom": 2.7, "centre_eV": -1.18, "lower_mark_eV": -4.2, "upper_mark_eV": -0.1}, "O 2p": {"electrons_per_atom": 4.7, "centre_eV": -4.16, "lower_mark_eV": -5.7, "upper_mark_eV": -2.8}}, "shares_within_0.3_eV_of_the_valence_band_top_percent": {"U 5f": 89, "O 2p": 9, "U 6d": 1, "the rest": 1}, "shares_within_0.3_eV_of_the_conduction_band_bottom_percent": {"U 5f": 90, "O 2p": 4, "U 6d": 3, "Th 5f": 1, "Th 6d": 1, "the rest": 1}, "shares_of_the_highest_filled_state_percent": {"U 5f": 85, "O 2p": 12, "U 6d": 1, "the rest": 1}, "shares_of_the_lowest_empty_state_percent": {"U 5f": 90, "U 6d": 4, "O 2p": 4, "Th 6d": 1, "the rest": 1}}, "ground_state": {"method": "r²SCAN+U", "program": "dft", "energy_above_hull_meV_per_atom": 11, "magnetic_order": "antiferromagnetic", "kind_of_order_is_decided_in_this_method": false}, "notes_on_the_results": {"notes": ["The remaining notes are on the crystal's structure and ground state.", "The magnetic order is undecided, since the lowest states are too close to rank with confidence.", "The gap depends on the order: in r²SCAN+U and on the same k-points, another state, with a net moment of 16.0 μB per formula unit, has a gap that is 0.20 eV narrower.", "The electrons with a U may settle in several states, and this is the lowest that a search found in this cell."]}, "run_times": {"this_property": ["r²SCAN+U single point with density of states (27 atoms, 48 k-points, 567-point k-mesh for the density of states, spin-polarised): 6.9 min on 16 vCPUs (AMD EPYC)."]}}